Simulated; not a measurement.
{"formula": "CrMnPtZn", "space_group": "F-43m", "property": "magnetic ground state among collinear orders", "method": {"name": "r²SCAN", "program": "dft", "known_error": "On metals of V to Ni other than oxides and halides in our tests, it told rightly whether a magnet has a net moment or is an antiferromagnet in 82 of 96, made strong magnets' net moments 14% too large on average, and gave moments to 13 of 22 that have no magnetic order. Its competing phases and elements may have used any of our builds. Put on one zero, their energies agreed within 0.13 meV per atom in nine of ten, but about one magnetic run in fifty ended in another state."}, "notes": ["The moments are spins alone, and a site's is that within a sphere whose radius is about 0.4 of its atom's shortest bond.", "The values with spin–orbit coupling rest on a further run, with no atom moved and the spins started along c. All the others leave it out.", "The polarisation is averaged over about 0.1 eV.", "Moments that are too large can reverse the polarisation's sign, as they do in iron.", "r²SCAN puts the magnetic metals Cr, Fe and Co too low in energy beside many of their compounds, so one that has been made can seem unstable, most of all where that element is among its competing phases.", "In our tests r²SCAN made most magnetic metals' net moments too large, a few by over half. A weak moment can be several times too large, and even a large one may not be real."], "caution": "Some of these results are doubtful; see the notes after them.", "values": {"magnetic_order": "ferrimagnetic", "kind_of_order_is_decided_in_this_method": true, "net_moment_μB_per_formula_unit": 0.83, "magnetisation_T": 0.17, "site_moments_μB": {"Cr": -3.2, "Mn": 3.89, "Pt": 0.23}, "spin_polarisation_at_fermi_level_percent": 7, "with_spin_orbit": {"sizes_of_spin_moments_μB": {"Cr": 3.2, "Mn": 3.87, "Pt": 0.23}, "net_spin_moment_μB_per_formula_unit": 0.81}, "without_it_on_the_same_k_points": {"sizes_of_spin_moments_μB": {"Cr": 3.21, "Mn": 3.88, "Pt": 0.23}, "net_spin_moment_μB_per_formula_unit": 0.82}, "list_of_orders": [{"order": "the ground state's order (spins opposed in all of the Cr–Mn pairs at 2.67 Å, none of the Cr–Cr pairs at 4.35 Å and none of the Mn–Mn pairs at 4.35 Å)", "energy_meV_per_magnetic_atom": -301}, {"order": "spins opposed in 3/4 of the Cr–Mn pairs at 2.67 Å, half of the Cr–Cr pairs at 4.35 Å and half of the Mn–Mn pairs at 4.35 Å", "energy_meV_per_magnetic_atom": -252}, {"order": "spins opposed in 1/4 of the Cr–Mn pairs at 2.67 Å, half of the Cr–Cr pairs at 4.35 Å and half of the Mn–Mn pairs at 4.35 Å", "energy_meV_per_magnetic_atom": -148}, {"order": "parallel spins", "energy_meV_per_magnetic_atom": 0}]}, "structure": {"cell": {"a": 6.106}, "sites": [["Cr", "4a", 0, 0, 0], ["Mn", "4c", 0.25, 0.25, 0.25], ["Pt", "4b", 0.5, 0.5, 0.5], ["Zn", "4d", 0.75, 0.75, 0.75]], "relaxed_in": "r²SCAN", "starting_structure": "a calculated one from the Alexandria database"}, "ground_state": {"method": "r²SCAN", "program": "dft", "energy_above_hull_meV_per_atom": 34}, "notes_on_the_results": {"notes": ["By their coarse meshes of k-points, the list's energies can be several meV off.", "Spins are opposed in all of the Cr–Mn pairs at 2.64 Å.", "This is the lowest state found from seven collinear starts. The list's distances and energies, per Cr or Mn atom, are from rougher runs with fewer k-points, on the structure relaxed from parallel spins. With the two compared states relaxed and with the full k-points, this state lies 305 meV per Cr or Mn atom below parallel spins. The list leaves out further states, from −147 up."]}}